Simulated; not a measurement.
{"material": "amorphous P₀.₇Si₀.₃O₂.₀₁N₀.₂₂ on GaN", "family": "amorphous insulators on GaN and silicon carbide", "design": {"channel": "GaN", "host": "P", "guest": "Si", "share": 0.3, "nitrogen": 0.1}, "what": "one periodic stack of amorphous P₀.₇Si₀.₃O₂.₀₁N₀.₂₂ and GaN(0001), with two interfaces", "formula": "Ga120H18N130O81P26Si11", "method": "Quenched from the melt with the learned potential PET-MAD, and partly relaxed in r²SCAN with the channel's inner planes held. The barriers use this stack's line-up, HSE06 edges for the channel, and dielectric-dependent PBE0 edges for the vibrating glass. The channel is two mirrored halves, whose backs are capped with hydrogen and face each other across a gap.", "check_against_measurements": {"summary": "Barriers for holes were compared with 18 photoemission values from three groups, mostly of simple oxides on GaN. A change of insulator within one group's values was 0.63 eV off, against 1.03 eV for predicting no change, but among the metal oxides alone it was hardly better than predicting no change. Barriers for electrons failed the same check (1.6 eV off, no better than no change), and oxynitrides, the interface's own dipole and the other properties are unchecked.", "properties": {"barrier for holes": {"bar": "missed, with an error in a change of 0.63 eV, where 0.5 was allowed and predicting no change gives 1.03", "least_change_taken_as_resolved": "0.65 eV"}}, "failed": {"barrier for electrons": "an error in a change of 1.63 eV, against a bar of 0.50 and 1.60 for predicting no change"}}, "known_limit": "Against 12 measured cases on GaN and SiC, ten of this method's conduction edges were within about 0.8 eV, as often high as low. MgO's was about 3 eV too low, and that of an oxide of Al and Ti 1.5 eV too high. So a change in the barrier for electrons between insulators was no better than predicting none.", "caveats": ["By our own rule, a cell is partly crystallised if its cations' strongest Bragg peak is over half a perfect crystal's. Glassy ones have 0.15 to 0.4 of it, and some lie between.", "The hybrid's gaps of these glasses can miss those of real films by about 2 eV either way. Silica's is 9.9 eV against a measured 8.9 (Afanas'ev and Stesmans, 2000), and MgO's barriers on GaN are 2.3 eV for holes and 0.1 for electrons, against a measured 1.2 and 2.8 (Supardan and colleagues, 2019)."], "quench_ps": 13.8, "partly_crystallised": false, "strongest_bragg_peak_of_the_cations": 0.199, "barriers_ev": {"electrons": 3.981, "holes": 1.729}, "r2scan_gap_at_one_k_point_ev": 1.439, "largest_force_left_ev_angstrom": 0.096, "structure_from_learned_potential": {"lattice_angstrom": [[9.567, 5.524, 0.0], [-9.567, 5.524, 0.0], [0.0, 0.0, 48.195]], "sites_fractional": [["Ga", 0.9973, 0.4967, 0.5818], ["Ga", 0.1661, 0.8294, 0.5784], ["Ga", 0.9985, 0.9932, 0.5836], ["Ga", 0.1691, 0.3409, 0.5804], ["Ga", 0.3333, 0.6622, 0.5805], ["Ga", 0.3371, 0.1652, 0.5834], ["Ga", 0.4935, 0.4919, 0.5837], ["Ga", 0.6653, 0.8335, 0.5812], ["Ga", 0.502, 0.9972, 0.5787], ["Ga", 0.6715, 0.3324, 0.5824], ["Ga", 0.8286, 0.6587, 0.5848], ["Ga", 0.846, 0.1659, 0.5856], ["N", 0.166, 0.6613, 0.5686], ["N", 0.336, 0.0004, 0.5674], ["N", 0.1691, 0.1666, 0.571], ["N", 0.3383, 0.5017, 0.5667], ["N", 0.4988, 0.8316, 0.5671], ["N", 0.5028, 0.3293, 0.5699], ["N", 0.6618, 0.6631, 0.5707], ["N", 0.8347, 0.9976, 0.5693], ["N", 0.6735, 0.1629, 0.5711], ["N", 0.8329, 0.4969, 0.5673], ["N", 0.9966, 0.8278, 0.5694], ["N", 0.9986, 0.3318, 0.5683], ["Ga", 0.1662, 0.6647, 0.5279], ["Ga", 0.334, 0.001, 0.5273], ["Ga", 0.1671, 0.1664, 0.5292], ["Ga", 0.3347, 0.5004, 0.5274], ["Ga", 0.4999, 0.8327, 0.5273], ["Ga", 0.5007, 0.3332, 0.5289], ["Ga", 0.6659, 0.6654, 0.5294], ["Ga", 0.8337, 0.0005, 0.5288], ["Ga", 0.6694, 0.1674, 0.529], ["Ga", 0.8335, 0.5003, 0.5281], ["Ga", 0.9978, 0.832, 0.5286], ["Ga", 0.9991, 0.3331, 0.5283], ["N", 0.0, 0.5, 0.515], ["N", 0.1667, 0.8333, 0.515], ["N", 0.0, 0.0, 0.515], ["N", 0.1667, 0.3333, 0.515], ["N", 0.3333, 0.6667, 0.515], ["N", 0.3333, 0.1667, 0.515], ["N", 0.5, 0.5, 0.515], ["N", 0.6667, 0.8333, 0.515], ["N", 0.5, 0.0, 0.515], ["N", 0.6667, 0.3333, 0.515], ["N", 0.8333, 0.6667, 0.515], ["N", 0.8333, 0.1667, 0.515], ["Ga", 0.0, 0.5, 0.4744], ["Ga", 0.1667, 0.8333, 0.4744], ["Ga", 0.0, 0.0, 0.4744], ["Ga", 0.1667, 0.3333, 0.4744], ["Ga", 0.3333, 0.6667, 0.4744], ["Ga", 0.3333, 0.1667, 0.4744], ["Ga", 0.5, 0.5, 0.4744], ["Ga", 0.6667, 0.8333, 0.4744], ["Ga", 0.5, 0.0, 0.4744], ["Ga", 0.6667, 0.3333, 0.4744], ["Ga", 0.8333, 0.6667, 0.4744], ["Ga", 0.8333, 0.1667, 0.4744], ["N", 0.1667, 0.6667, 0.4611], ["N", 0.3333, 1.0, 0.4611], ["N", 0.1667, 0.1667, 0.4611], ["N", 0.3333, 0.5, 0.4611], ["N", 0.5, 0.8333, 0.4611], ["N", 0.5, 0.3333, 0.4611], ["N", 0.6667, 0.6667, 0.4611], ["N", 0.8333, 1.0, 0.4611], ["N", 0.6667, 0.1667, 0.4611], ["N", 0.8333, 0.5, 0.4611], ["N", 0.0, 0.8333, 0.4611], ["N", 1.0, 0.3333, 0.4611], ["Ga", 0.1667, 0.6667, 0.4205], ["Ga", 0.3333, 1.0, 0.4205], ["Ga", 0.1667, 0.1667, 0.4205], ["Ga", 0.3333, 0.5, 0.4205], ["Ga", 0.5, 0.8333, 0.4205], ["Ga", 0.5, 0.3333, 0.4205], ["Ga", 0.6667, 0.6667, 0.4205], ["Ga", 0.8333, 1.0, 0.4205], ["Ga", 0.6667, 0.1667, 0.4205], ["Ga", 0.8333, 0.5, 0.4205], ["Ga", 0.0, 0.8333, 0.4205], ["Ga", 1.0, 0.3333, 0.4205], ["N", 0.0, 0.5, 0.4072], ["N", 0.1667, 0.8333, 0.4072], ["N", 0.0, 0.0, 0.4072], ["N", 0.1667, 0.3333, 0.4072], ["N", 0.3333, 0.6667, 0.4072], ["N", 0.3333, 0.1667, 0.4072], ["N", 0.5, 0.5, 0.4072], ["N", 0.6667, 0.8333, 0.4072], ["N", 0.5, 0.0, 0.4072], ["N", 0.6667, 0.3333, 0.4072], ["N", 0.8333, 0.6667, 0.4072], ["N", 0.8333, 0.1667, 0.4072], ["Ga", 0.0, 0.5, 0.3666], ["Ga", 0.1667, 0.8333, 0.3666], ["Ga", 0.0, 0.0, 0.3666], ["Ga", 0.1667, 0.3333, 0.3666], ["Ga", 0.3333, 0.6667, 0.3666], ["Ga", 0.3333, 0.1667, 0.3666], ["Ga", 0.5, 0.5, 0.3666], ["Ga", 0.6667, 0.8333, 0.3666], ["Ga", 0.5, 0.0, 0.3666], ["Ga", 0.6667, 0.3333, 0.3666], ["Ga", 0.8333, 0.6667, 0.3666], ["Ga", 0.8333, 0.1667, 0.3666], ["N", 0.1667, 0.6667, 0.3533], ["N", 0.3333, 1.0, 0.3533], ["N", 0.1667, 0.1667, 0.3533], ["N", 0.3333, 0.5, 0.3533], ["N", 0.5, 0.8333, 0.3533], ["N", 0.5, 0.3333, 0.3533], ["N", 0.6667, 0.6667, 0.3533], ["N", 0.8333, 1.0, 0.3533], ["N", 0.6667, 0.1667, 0.3533], ["N", 0.8333, 0.5, 0.3533], ["N", 0.0, 0.8333, 0.3533], ["N", 1.0, 0.3333, 0.3533], ["H", 0.3333, 1.0, 0.3322], ["H", 0.1667, 0.1667, 0.3322], ["H", 0.3333, 0.5, 0.3322], ["H", 0.5, 0.8333, 0.3322], ["H", 0.6667, 0.6667, 0.3322], ["H", 0.6667, 0.1667, 0.3322], ["H", 0.8333, 0.5, 0.3322], ["H", 0.0, 0.8333, 0.3322], ["H", 1.0, 0.3333, 0.3322], ["Ga", 0.9948, 0.5206, 0.9997], ["Ga", 0.1709, 0.8408, 0.0018], ["Ga", 0.9965, 0.0017, 0.0001], ["Ga", 0.1592, 0.3367, 0.9992], ["Ga", 0.3394, 0.6687, 0.9997], ["Ga", 0.3291, 0.1794, 0.9975], ["Ga", 0.5042, 0.5091, 0.0023], ["Ga", 0.6692, 0.8382, 0.0029], ["Ga", 0.4972, 0.0006, 0.001], ["Ga", 0.6637, 0.3342, 0.0032], ["Ga", 0.8409, 0.6703, 0.9971], ["Ga", 0.8262, 0.17, 0.9983], ["N", 0.1743, 0.6729, 0.0131], ["N", 0.3354, 0.0143, 0.0118], ["N", 0.1627, 0.1711, 0.012], ["N", 0.3286, 0.4976, 0.0132], ["N", 0.4979, 0.8345, 0.0145], ["N", 0.4954, 0.3358, 0.0125], ["N", 0.6718, 0.6724, 0.0145], ["N", 0.8371, 0.0109, 0.0137], ["N", 0.6626, 0.1664, 0.0144], ["N", 0.8239, 0.4997, 0.0156], ["N", 0.0026, 0.8399, 0.0135], ["N", 0.9942, 0.3436, 0.0101], ["Ga", 0.1681, 0.667, 0.0538], ["Ga", 0.3341, 0.0026, 0.0534], ["Ga", 0.1663, 0.1668, 0.0534], ["Ga", 0.3324, 0.4998, 0.0539], ["Ga", 0.4993, 0.8329, 0.0544], ["Ga", 0.4989, 0.3331, 0.0538], ["Ga", 0.6686, 0.6675, 0.0542], ["Ga", 0.8344, 0.002, 0.054], ["Ga", 0.6667, 0.1662, 0.0543], ["Ga", 0.8326, 0.5009, 0.0547], ["Ga", 0.9991, 0.8333, 0.0537], ["Ga", 0.9985, 0.3347, 0.0527], ["N", 0.0, 0.5, 0.0672], ["N", 0.1667, 0.8333, 0.0672], ["N", 0.0, 0.0, 0.0672], ["N", 0.1667, 0.3333, 0.0672], ["N", 0.3333, 0.6667, 0.0672], ["N", 0.3333, 0.1667, 0.0672], ["N", 0.5, 0.5, 0.0672], ["N", 0.6667, 0.8333, 0.0672], ["N", 0.5, 0.0, 0.0672], ["N", 0.6667, 0.3333, 0.0672], ["N", 0.8333, 0.6667, 0.0672], ["N", 0.8333, 0.1667, 0.0672], ["Ga", 0.0, 0.5, 0.1078], ["Ga", 0.1667, 0.8333, 0.1078], ["Ga", 0.0, 0.0, 0.1078], ["Ga", 0.1667, 0.3333, 0.1078], ["Ga", 0.3333, 0.6667, 0.1078], ["Ga", 0.3333, 0.1667, 0.1078], ["Ga", 0.5, 0.5, 0.1078], ["Ga", 0.6667, 0.8333, 0.1078], ["Ga", 0.5, 0.0, 0.1078], ["Ga", 0.6667, 0.3333, 0.1078], ["Ga", 0.8333, 0.6667, 0.1078], ["Ga", 0.8333, 0.1667, 0.1078], ["N", 0.1667, 0.6667, 0.1211], ["N", 0.3333, 1.0, 0.1211], ["N", 0.1667, 0.1667, 0.1211], ["N", 0.3333, 0.5, 0.1211], ["N", 0.5, 0.8333, 0.1211], ["N", 0.5, 0.3333, 0.1211], ["N", 0.6667, 0.6667, 0.1211], ["N", 0.8333, 1.0, 0.1211], ["N", 0.6667, 0.1667, 0.1211], ["N", 0.8333, 0.5, 0.1211], ["N", 0.0, 0.8333, 0.1211], ["N", 1.0, 0.3333, 0.1211], ["Ga", 0.1667, 0.6667, 0.1617], ["Ga", 0.3333, 1.0, 0.1617], ["Ga", 0.1667, 0.1667, 0.1617], ["Ga", 0.3333, 0.5, 0.1617], ["Ga", 0.5, 0.8333, 0.1617], ["Ga", 0.5, 0.3333, 0.1617], ["Ga", 0.6667, 0.6667, 0.1617], ["Ga", 0.8333, 1.0, 0.1617], ["Ga", 0.6667, 0.1667, 0.1617], ["Ga", 0.8333, 0.5, 0.1617], ["Ga", 0.0, 0.8333, 0.1617], ["Ga", 1.0, 0.3333, 0.1617], ["N", 0.0, 0.5, 0.1749], ["N", 0.1667, 0.8333, 0.1749], ["N", 0.0, 0.0, 0.1749], ["N", 0.1667, 0.3333, 0.1749], ["N", 0.3333, 0.6667, 0.1749], ["N", 0.3333, 0.1667, 0.1749], ["N", 0.5, 0.5, 0.1749], ["N", 0.6667, 0.8333, 0.1749], ["N", 0.5, 0.0, 0.1749], ["N", 0.6667, 0.3333, 0.1749], ["N", 0.8333, 0.6667, 0.1749], ["N", 0.8333, 0.1667, 0.1749], ["Ga", 0.0, 0.5, 0.2156], ["Ga", 0.1667, 0.8333, 0.2156], ["Ga", 0.0, 0.0, 0.2156], ["Ga", 0.1667, 0.3333, 0.2156], ["Ga", 0.3333, 0.6667, 0.2156], ["Ga", 0.3333, 0.1667, 0.2156], ["Ga", 0.5, 0.5, 0.2156], ["Ga", 0.6667, 0.8333, 0.2156], ["Ga", 0.5, 0.0, 0.2156], ["Ga", 0.6667, 0.3333, 0.2156], ["Ga", 0.8333, 0.6667, 0.2156], ["Ga", 0.8333, 0.1667, 0.2156], ["N", 0.1667, 0.6667, 0.2288], ["N", 0.3333, 1.0, 0.2288], ["N", 0.1667, 0.1667, 0.2288], ["N", 0.3333, 0.5, 0.2288], ["N", 0.5, 0.8333, 0.2288], ["N", 0.5, 0.3333, 0.2288], ["N", 0.6667, 0.6667, 0.2288], ["N", 0.8333, 1.0, 0.2288], ["N", 0.6667, 0.1667, 0.2288], ["N", 0.8333, 0.5, 0.2288], ["N", 0.0, 0.8333, 0.2288], ["N", 1.0, 0.3333, 0.2288], ["H", 0.3333, 1.0, 0.25], ["H", 0.1667, 0.1667, 0.25], ["H", 0.3333, 0.5, 0.25], ["H", 0.5, 0.8333, 0.25], ["H", 0.6667, 0.6667, 0.25], ["H", 0.6667, 0.1667, 0.25], ["H", 0.8333, 0.5, 0.25], ["H", 0.0, 0.8333, 0.25], ["H", 1.0, 0.3333, 0.25], ["O", 0.2752, 0.5996, 0.8371], ["P", 0.6361, 0.99, 0.9503], ["O", 0.4705, 0.9597, 0.6246], ["Si", 0.6254, 0.261, 0.7296], ["O", 0.6855, 0.3429, 0.8712], ["P", 0.2567, 0.7278, 0.8318], ["P", 0.0621, 0.0474, 0.6948], ["O", 0.6512, 0.5313, 0.7873], ["O", 0.8251, 0.4675, 0.6631], ["O", 0.9865, 0.9852, 0.6215], ["Si", 0.3248, 0.4829, 0.8344], ["O", 0.8103, 0.5801, 0.8464], ["O", 0.1054, 0.6626, 0.9274], ["O", 0.63, 0.3522, 0.7558], ["O", 0.9095, 0.2784, 0.8113], ["P", 0.9026, 0.1413, 0.8017], ["P", 0.2806, 0.3957, 0.6349], ["Si", 0.1556, 0.1706, 0.8257], ["N", 0.9636, 0.6293, 0.9715], ["O", 0.1347, 0.3118, 0.9596], ["O", 0.2459, 0.749, 0.7985], ["N", 0.5517, 0.6875, 0.9208], ["O", 0.4634, 0.6341, 0.7128], ["Si", 0.5491, 0.5964, 0.7884], ["O", 0.7543, 0.36, 0.7084], ["O", 0.3121, 0.4632, 0.6622], ["O", 0.0488, 0.7188, 0.6561], ["O", 0.0516, 0.4411, 0.8986], ["O", 0.2238, 0.4558, 0.7324], ["O", 0.4159, 0.3962, 0.724], ["P", 0.6646, 0.1992, 0.8857], ["O", 0.9149, 0.1792, 0.6217], ["O", 0.4609, 0.2915, 0.7941], ["P", 0.7409, 0.2774, 0.9454], ["P", 0.3726, 0.5066, 0.7326], ["O", 0.0552, 0.2834, 0.8661], ["O", 0.3136, 0.2368, 0.9567], ["O", 0.6579, 0.7643, 0.7858], ["O", 0.9731, 0.2206, 0.7218], ["N", 0.8137, 0.2089, 0.885], ["O", 0.1881, 0.1598, 0.8584], ["P", 0.6229, 0.377, 0.7879], ["P", 0.066, 0.7398, 0.9502], ["O", 0.9339, 0.433, 0.8551], ["P", 0.2446, 0.3062, 0.9411], ["N", 0.7651, 0.156, 0.9583], ["O", 0.9656, 0.4975, 0.6197], ["O", 0.9944, 0.8079, 0.9322], ["P", 0.6501, 0.8348, 0.9067], ["O", 0.881, 0.543, 0.895], ["P", 0.8745, 0.4189, 0.6877], ["O", 0.9921, 0.2093, 0.775], ["O", 0.1908, 0.4289, 0.6145], ["O", 0.8956, 0.3728, 0.761], ["O", 0.5234, 0.5404, 0.9648], ["O", 0.2108, 0.8498, 0.6157], ["N", 0.5053, 0.7964, 0.6648], ["N", 0.9843, 0.1132, 0.6741], ["O", 0.5358, 0.0827, 0.8757], ["Si", 0.1985, 0.2838, 0.878], ["O", 0.4882, 0.8798, 0.7142], ["O", 0.707, 0.3368, 0.6204], ["O", 0.0857, 0.9554, 0.672], ["P", 0.1332, 0.844, 0.6719], ["O", 0.4131, 0.8694, 0.8299], ["O", 0.8904, 0.4016, 0.9392], ["O", 0.3729, 0.6538, 0.9615], ["Si", 0.4288, 0.7398, 0.6947], ["O", 0.1315, 0.4778, 0.7888], ["P", 0.9941, 0.366, 0.7804], ["Si", 0.9809, 0.5166, 0.9156], ["Si", 0.0089, 0.1246, 0.6367], ["P", 0.1462, 0.6712, 0.7137], ["O", 0.2945, 0.1537, 0.7534], ["O", 0.4964, 0.856, 0.7814], ["O", 0.503, 0.9837, 0.9626], ["O", 0.1459, 0.8116, 0.7033], ["O", 0.6691, 0.3318, 0.9644], ["O", 0.6674, 0.8331, 0.8767], ["Si", 0.339, 0.1328, 0.7846], ["Si", 0.6404, 0.9978, 0.7236], ["O", 0.4784, 0.2103, 0.7134], ["O", 0.2565, 0.6702, 0.6941], ["O", 0.8211, 0.8781, 0.9197], ["O", 0.6364, 0.127, 0.7376], ["O", 0.639, 0.8693, 0.6186], ["O", 0.6922, 0.9285, 0.7478], ["P", 0.9545, 0.3318, 0.8757], ["O", 0.3253, 0.4331, 0.8669], ["O", 0.9042, 0.3016, 0.6779], ["O", 0.3759, 0.6972, 0.6181], ["O", 0.2113, 0.0937, 0.8058], ["O", 0.0019, 0.5408, 0.7018], ["N", 0.7955, 0.6066, 0.6215], ["O", 0.7089, 0.3484, 0.8063], ["O", 0.2959, 0.9412, 0.662], ["P", 0.4996, 0.8115, 0.6338], ["O", 0.651, 0.2361, 0.9185], ["O", 0.7949, 0.743, 0.9647], ["O", 0.9774, 0.9647, 0.7181], ["N", 0.6308, 0.959, 0.9188], ["O", 0.3424, 0.4578, 0.93], ["O", 0.4095, 0.412, 0.6178], ["O", 0.181, 0.2284, 0.6364], ["P", 0.6576, 0.9005, 0.7792], ["O", 0.3648, 0.1137, 0.6209], ["Si", 0.3466, 0.2271, 0.7236], ["P", 0.8241, 0.4843, 0.8645], ["P", 0.9065, 0.1728, 0.695], ["O", 0.185, 0.2401, 0.9111], ["O", 0.4454, 0.5557, 0.762], ["P", 0.4593, 0.6019, 0.945], ["O", 0.2179, 0.1617, 0.7012], ["O", 0.6759, 0.897, 0.967], ["O", 0.2268, 0.3359, 0.8187], ["O", 0.4697, 0.5614, 0.8176], ["O", 0.1582, 0.6755, 0.7434], ["O", 0.1552, 0.7345, 0.8498], ["O", 0.1994, 0.8585, 0.9626], ["P", 0.3331, 0.9696, 0.6299], ["P", 0.3925, 0.893, 0.7974], ["N", 0.3986, 0.0223, 0.7858], ["P", 0.8255, 0.488, 0.6285], ["P", 0.8899, 0.8574, 0.9449], ["O", 0.9854, 0.0946, 0.821], ["N", 0.7492, 0.0189, 0.799], ["O", 0.7465, 0.0569, 0.6966], ["O", 0.986, 0.9933, 0.9608]]}, "structure_after_r2scan": {"lattice_angstrom": [[9.567, 5.524, 0.0], [-9.567, 5.524, 0.0], [0.0, 0.0, 48.195]], "sites_fractional": [["Ga", 0.9963, 0.4942, 0.5819], ["Ga", 0.1655, 0.8275, 0.5785], ["Ga", 0.9984, 0.9911, 0.5834], ["Ga", 0.1685, 0.3387, 0.5805], ["Ga", 0.3331, 0.6605, 0.5805], ["Ga", 0.3368, 0.1627, 0.5838], ["Ga", 0.493, 0.4895, 0.5838], ["Ga", 0.6647, 0.8312, 0.5814], ["Ga", 0.5018, 0.9955, 0.579], ["Ga", 0.6707, 0.3299, 0.5822], ["Ga", 0.8278, 0.6554, 0.5853], ["Ga", 0.8461, 0.1635, 0.5857], ["N", 0.1655, 0.6593, 0.5687], ["N", 0.336, 0.9988, 0.5675], ["N", 0.1692, 0.165, 0.571], ["N", 0.3378, 0.4999, 0.5668], ["N", 0.4987, 0.8303, 0.5673], ["N", 0.5018, 0.3271, 0.5699], ["N", 0.6616, 0.661, 0.5709], ["N", 0.8341, 0.9951, 0.5693], ["N", 0.6733, 0.1608, 0.571], ["N", 0.8325, 0.495, 0.5672], ["N", 0.9961, 0.8254, 0.5694], ["N", 0.9982, 0.3297, 0.5684], ["Ga", 0.166, 0.6644, 0.528], ["Ga", 0.334, 0.0009, 0.5275], ["Ga", 0.1672, 0.1662, 0.5293], ["Ga", 0.3347, 0.5002, 0.5275], ["Ga", 0.5, 0.8327, 0.5274], ["Ga", 0.5004, 0.3328, 0.529], ["Ga", 0.6659, 0.6652, 0.5295], ["Ga", 0.8336, 0.0002, 0.5289], ["Ga", 0.6693, 0.167, 0.529], ["Ga", 0.8335, 0.5002, 0.5281], ["Ga", 0.9976, 0.8317, 0.5287], ["Ga", 0.999, 0.3329, 0.5284], ["N", 0.0, 0.5, 0.515], ["N", 0.1667, 0.8333, 0.515], ["N", 0.0, 0.0, 0.515], ["N", 0.1667, 0.3333, 0.515], ["N", 0.3333, 0.6667, 0.515], ["N", 0.3333, 0.1667, 0.515], ["N", 0.5, 0.5, 0.515], ["N", 0.6667, 0.8333, 0.515], ["N", 0.5, 0.0, 0.515], ["N", 0.6667, 0.3333, 0.515], ["N", 0.8333, 0.6667, 0.515], ["N", 0.8333, 0.1667, 0.515], ["Ga", 0.0, 0.5, 0.4744], ["Ga", 0.1667, 0.8333, 0.4744], ["Ga", 0.0, 0.0, 0.4744], ["Ga", 0.1667, 0.3333, 0.4744], ["Ga", 0.3333, 0.6667, 0.4744], ["Ga", 0.3333, 0.1667, 0.4744], ["Ga", 0.5, 0.5, 0.4744], ["Ga", 0.6667, 0.8333, 0.4744], ["Ga", 0.5, 0.0, 0.4744], ["Ga", 0.6667, 0.3333, 0.4744], ["Ga", 0.8333, 0.6667, 0.4744], ["Ga", 0.8333, 0.1667, 0.4744], ["N", 0.1667, 0.6667, 0.4611], ["N", 0.3333, 1.0, 0.4611], ["N", 0.1667, 0.1667, 0.4611], ["N", 0.3333, 0.5, 0.4611], ["N", 0.5, 0.8333, 0.4611], ["N", 0.5, 0.3333, 0.4611], ["N", 0.6667, 0.6667, 0.4611], ["N", 0.8333, 1.0, 0.4611], ["N", 0.6667, 0.1667, 0.4611], ["N", 0.8333, 0.5, 0.4611], ["N", 0.0, 0.8333, 0.4611], ["N", 1.0, 0.3333, 0.4611], ["Ga", 0.1667, 0.6667, 0.4205], ["Ga", 0.3333, 1.0, 0.4205], ["Ga", 0.1667, 0.1667, 0.4205], ["Ga", 0.3333, 0.5, 0.4205], ["Ga", 0.5, 0.8333, 0.4205], ["Ga", 0.5, 0.3333, 0.4205], ["Ga", 0.6667, 0.6667, 0.4205], ["Ga", 0.8333, 1.0, 0.4205], ["Ga", 0.6667, 0.1667, 0.4205], ["Ga", 0.8333, 0.5, 0.4205], ["Ga", 0.0, 0.8333, 0.4205], ["Ga", 1.0, 0.3333, 0.4205], ["N", 0.0, 0.5, 0.4072], ["N", 0.1667, 0.8333, 0.4072], ["N", 0.0, 0.0, 0.4072], ["N", 0.1667, 0.3333, 0.4072], ["N", 0.3333, 0.6667, 0.4072], ["N", 0.3333, 0.1667, 0.4072], ["N", 0.5, 0.5, 0.4072], ["N", 0.6667, 0.8333, 0.4072], ["N", 0.5, 0.0, 0.4072], ["N", 0.6667, 0.3333, 0.4072], ["N", 0.8333, 0.6667, 0.4072], ["N", 0.8333, 0.1667, 0.4072], ["Ga", 0.0, 0.5, 0.3666], ["Ga", 0.1667, 0.8333, 0.3666], ["Ga", 0.0, 0.0, 0.3666], ["Ga", 0.1667, 0.3333, 0.3666], ["Ga", 0.3333, 0.6667, 0.3666], ["Ga", 0.3333, 0.1667, 0.3666], ["Ga", 0.5, 0.5, 0.3666], ["Ga", 0.6667, 0.8333, 0.3666], ["Ga", 0.5, 0.0, 0.3666], ["Ga", 0.6667, 0.3333, 0.3666], ["Ga", 0.8333, 0.6667, 0.3666], ["Ga", 0.8333, 0.1667, 0.3666], ["N", 0.1667, 0.6667, 0.3533], ["N", 0.3333, 1.0, 0.3533], ["N", 0.1667, 0.1667, 0.3533], ["N", 0.3333, 0.5, 0.3533], ["N", 0.5, 0.8333, 0.3533], ["N", 0.5, 0.3333, 0.3533], ["N", 0.6667, 0.6667, 0.3533], ["N", 0.8333, 1.0, 0.3533], ["N", 0.6667, 0.1667, 0.3533], ["N", 0.8333, 0.5, 0.3533], ["N", 0.0, 0.8333, 0.3533], ["N", 1.0, 0.3333, 0.3533], ["H", 0.3333, 1.0, 0.3322], ["H", 0.1667, 0.1667, 0.3322], ["H", 0.3333, 0.5, 0.3322], ["H", 0.5, 0.8333, 0.3322], ["H", 0.6667, 0.6667, 0.3322], ["H", 0.6667, 0.1667, 0.3322], ["H", 0.8333, 0.5, 0.3322], ["H", 0.0, 0.8333, 0.3322], ["H", 1.0, 0.3333, 0.3322], ["Ga", 0.996, 0.5207, 0.9994], ["Ga", 0.1718, 0.8403, 0.0014], ["Ga", 0.998, 0.0014, 0.0], ["Ga", 0.1606, 0.3355, 0.999], ["Ga", 0.3403, 0.6669, 0.9993], ["Ga", 0.3308, 0.1786, 0.9975], ["Ga", 0.5056, 0.5085, 0.0024], ["Ga", 0.6704, 0.8379, 0.0026], ["Ga", 0.498, 1.0, 0.0007], ["Ga", 0.6655, 0.3342, 0.0026], ["Ga", 0.8428, 0.6704, 0.997], ["Ga", 0.8268, 0.1695, 0.9977], ["N", 0.176, 0.6729, 0.0129], ["N", 0.3364, 0.0131, 0.0119], ["N", 0.164, 0.1705, 0.0122], ["N", 0.3297, 0.4968, 0.0133], ["N", 0.4983, 0.8336, 0.0143], ["N", 0.4975, 0.3355, 0.0126], ["N", 0.6729, 0.6727, 0.0145], ["N", 0.8385, 0.0112, 0.0135], ["N", 0.6638, 0.1661, 0.0141], ["N", 0.8253, 0.4998, 0.0155], ["N", 0.004, 0.8396, 0.0136], ["N", 0.9953, 0.343, 0.0098], ["Ga", 0.1685, 0.6671, 0.0536], ["Ga", 0.3341, 0.0026, 0.0533], ["Ga", 0.1664, 0.1668, 0.0533], ["Ga", 0.3324, 0.4996, 0.0538], ["Ga", 0.4991, 0.8328, 0.0542], ["Ga", 0.4992, 0.333, 0.0537], ["Ga", 0.6688, 0.6677, 0.0541], ["Ga", 0.8347, 0.0023, 0.0538], ["Ga", 0.6668, 0.1663, 0.0541], ["Ga", 0.8324, 0.5009, 0.0546], ["Ga", 0.9992, 0.8333, 0.0536], ["Ga", 0.9985, 0.3346, 0.0525], ["N", 0.0, 0.5, 0.0672], ["N", 0.1667, 0.8333, 0.0672], ["N", 0.0, 0.0, 0.0672], ["N", 0.1667, 0.3333, 0.0672], ["N", 0.3333, 0.6667, 0.0672], ["N", 0.3333, 0.1667, 0.0672], ["N", 0.5, 0.5, 0.0672], ["N", 0.6667, 0.8333, 0.0672], ["N", 0.5, 0.0, 0.0672], ["N", 0.6667, 0.3333, 0.0672], ["N", 0.8333, 0.6667, 0.0672], ["N", 0.8333, 0.1667, 0.0672], ["Ga", 0.0, 0.5, 0.1078], ["Ga", 0.1667, 0.8333, 0.1078], ["Ga", 0.0, 0.0, 0.1078], ["Ga", 0.1667, 0.3333, 0.1078], ["Ga", 0.3333, 0.6667, 0.1078], ["Ga", 0.3333, 0.1667, 0.1078], ["Ga", 0.5, 0.5, 0.1078], ["Ga", 0.6667, 0.8333, 0.1078], ["Ga", 0.5, 0.0, 0.1078], ["Ga", 0.6667, 0.3333, 0.1078], ["Ga", 0.8333, 0.6667, 0.1078], ["Ga", 0.8333, 0.1667, 0.1078], ["N", 0.1667, 0.6667, 0.1211], ["N", 0.3333, 1.0, 0.1211], ["N", 0.1667, 0.1667, 0.1211], ["N", 0.3333, 0.5, 0.1211], ["N", 0.5, 0.8333, 0.1211], ["N", 0.5, 0.3333, 0.1211], ["N", 0.6667, 0.6667, 0.1211], ["N", 0.8333, 1.0, 0.1211], ["N", 0.6667, 0.1667, 0.1211], ["N", 0.8333, 0.5, 0.1211], ["N", 0.0, 0.8333, 0.1211], ["N", 1.0, 0.3333, 0.1211], ["Ga", 0.1667, 0.6667, 0.1617], ["Ga", 0.3333, 1.0, 0.1617], ["Ga", 0.1667, 0.1667, 0.1617], ["Ga", 0.3333, 0.5, 0.1617], ["Ga", 0.5, 0.8333, 0.1617], ["Ga", 0.5, 0.3333, 0.1617], ["Ga", 0.6667, 0.6667, 0.1617], ["Ga", 0.8333, 1.0, 0.1617], ["Ga", 0.6667, 0.1667, 0.1617], ["Ga", 0.8333, 0.5, 0.1617], ["Ga", 0.0, 0.8333, 0.1617], ["Ga", 1.0, 0.3333, 0.1617], ["N", 0.0, 0.5, 0.1749], ["N", 0.1667, 0.8333, 0.1749], ["N", 0.0, 0.0, 0.1749], ["N", 0.1667, 0.3333, 0.1749], ["N", 0.3333, 0.6667, 0.1749], ["N", 0.3333, 0.1667, 0.1749], ["N", 0.5, 0.5, 0.1749], ["N", 0.6667, 0.8333, 0.1749], ["N", 0.5, 0.0, 0.1749], ["N", 0.6667, 0.3333, 0.1749], ["N", 0.8333, 0.6667, 0.1749], ["N", 0.8333, 0.1667, 0.1749], ["Ga", 0.0, 0.5, 0.2156], ["Ga", 0.1667, 0.8333, 0.2156], ["Ga", 0.0, 0.0, 0.2156], ["Ga", 0.1667, 0.3333, 0.2156], ["Ga", 0.3333, 0.6667, 0.2156], ["Ga", 0.3333, 0.1667, 0.2156], ["Ga", 0.5, 0.5, 0.2156], ["Ga", 0.6667, 0.8333, 0.2156], ["Ga", 0.5, 0.0, 0.2156], ["Ga", 0.6667, 0.3333, 0.2156], ["Ga", 0.8333, 0.6667, 0.2156], ["Ga", 0.8333, 0.1667, 0.2156], ["N", 0.1667, 0.6667, 0.2288], ["N", 0.3333, 1.0, 0.2288], ["N", 0.1667, 0.1667, 0.2288], ["N", 0.3333, 0.5, 0.2288], ["N", 0.5, 0.8333, 0.2288], ["N", 0.5, 0.3333, 0.2288], ["N", 0.6667, 0.6667, 0.2288], ["N", 0.8333, 1.0, 0.2288], ["N", 0.6667, 0.1667, 0.2288], ["N", 0.8333, 0.5, 0.2288], ["N", 0.0, 0.8333, 0.2288], ["N", 1.0, 0.3333, 0.2288], ["H", 0.3333, 1.0, 0.25], ["H", 0.1667, 0.1667, 0.25], ["H", 0.3333, 0.5, 0.25], ["H", 0.5, 0.8333, 0.25], ["H", 0.6667, 0.6667, 0.25], ["H", 0.6667, 0.1667, 0.25], ["H", 0.8333, 0.5, 0.25], ["H", 0.0, 0.8333, 0.25], ["H", 1.0, 0.3333, 0.25], ["O", 0.2778, 0.5766, 0.8379], ["P", 0.6361, 0.9899, 0.95], ["O", 0.4688, 0.9532, 0.6252], ["Si", 0.6237, 0.2438, 0.7291], ["O", 0.7004, 0.3431, 0.8696], ["P", 0.2636, 0.708, 0.8339], ["P", 0.0584, 0.0326, 0.6951], ["O", 0.6491, 0.5089, 0.787], ["O", 0.8201, 0.4552, 0.663], ["O", 0.9889, 0.9797, 0.6213], ["Si", 0.3288, 0.4614, 0.8348], ["O", 0.8347, 0.5743, 0.8427], ["O", 0.1098, 0.6632, 0.9273], ["O", 0.6295, 0.3318, 0.7557], ["O", 0.9116, 0.2586, 0.8119], ["P", 0.9022, 0.1203, 0.8023], ["P", 0.2789, 0.3896, 0.6351], ["Si", 0.1558, 0.1479, 0.8263], ["N", 0.9642, 0.6274, 0.9713], ["O", 0.1416, 0.3089, 0.9594], ["O", 0.2457, 0.7284, 0.8008], ["N", 0.5567, 0.687, 0.9215], ["O", 0.4626, 0.6129, 0.7126], ["Si", 0.5503, 0.5773, 0.7883], ["O", 0.7536, 0.348, 0.7085], ["O", 0.3095, 0.456, 0.6625], ["O", 0.0494, 0.7051, 0.6554], ["O", 0.0644, 0.4383, 0.899], ["O", 0.2228, 0.443, 0.7328], ["O", 0.4092, 0.3738, 0.7258], ["P", 0.6742, 0.2003, 0.8851], ["O", 0.9145, 0.1712, 0.6216], ["O", 0.4566, 0.2689, 0.7932], ["P", 0.7455, 0.2799, 0.9445], ["P", 0.3704, 0.4886, 0.7332], ["O", 0.0622, 0.2715, 0.8674], ["O", 0.3199, 0.2327, 0.9573], ["O", 0.6611, 0.7447, 0.7855], ["O", 0.9716, 0.2175, 0.721], ["N", 0.8228, 0.2088, 0.8866], ["O", 0.1858, 0.137, 0.8593], ["P", 0.6192, 0.3541, 0.7878], ["P", 0.0662, 0.7378, 0.9498], ["O", 0.9485, 0.4227, 0.8545], ["P", 0.2511, 0.3009, 0.9412], ["N", 0.7667, 0.1567, 0.9576], ["O", 0.9592, 0.4847, 0.6196], ["O", 0.9927, 0.804, 0.9318], ["P", 0.6521, 0.8337, 0.9067], ["O", 0.897, 0.5431, 0.8925], ["P", 0.8697, 0.4026, 0.687], ["O", 0.9878, 0.1846, 0.7751], ["O", 0.1886, 0.4227, 0.6149], ["O", 0.8965, 0.3547, 0.7621], ["O", 0.5261, 0.5374, 0.9651], ["O", 0.2096, 0.8458, 0.6156], ["N", 0.5025, 0.7829, 0.6652], ["N", 0.9839, 0.1019, 0.6741], ["O", 0.5458, 0.0846, 0.8748], ["Si", 0.203, 0.2652, 0.8784], ["O", 0.4889, 0.8591, 0.7153], ["O", 0.7004, 0.3296, 0.6202], ["O", 0.0769, 0.9362, 0.6725], ["P", 0.1295, 0.8289, 0.6718], ["O", 0.4197, 0.8484, 0.831], ["O", 0.895, 0.4035, 0.9379], ["O", 0.3716, 0.6456, 0.9613], ["Si", 0.4279, 0.7209, 0.6953], ["O", 0.1356, 0.4532, 0.7888], ["P", 0.9953, 0.345, 0.7808], ["Si", 0.9915, 0.5164, 0.9144], ["Si", 0.0093, 0.1176, 0.6368], ["P", 0.142, 0.653, 0.7136], ["O", 0.2916, 0.1242, 0.7531], ["O", 0.4956, 0.832, 0.7824], ["O", 0.5043, 0.9856, 0.9625], ["O", 0.1414, 0.7937, 0.703], ["O", 0.6759, 0.3349, 0.9639], ["O", 0.6707, 0.8312, 0.8768], ["Si", 0.3365, 0.1077, 0.7847], ["Si", 0.6409, 0.9797, 0.7242], ["O", 0.4771, 0.1943, 0.7129], ["O", 0.2567, 0.6557, 0.695], ["O", 0.8244, 0.8821, 0.9201], ["O", 0.6354, 0.1101, 0.7369], ["O", 0.6373, 0.8603, 0.619], ["O", 0.694, 0.9141, 0.7488], ["P", 0.9656, 0.3257, 0.8766], ["O", 0.3327, 0.4118, 0.8672], ["O", 0.8897, 0.2796, 0.6765], ["O", 0.375, 0.6907, 0.6181], ["O", 0.2094, 0.0703, 0.806], ["O", 0.0036, 0.5214, 0.6997], ["N", 0.7943, 0.5999, 0.6217], ["O", 0.7019, 0.3233, 0.8066], ["O", 0.2926, 0.9319, 0.6622], ["P", 0.4982, 0.802, 0.6343], ["O", 0.6549, 0.2386, 0.9177], ["O", 0.7975, 0.7467, 0.965], ["O", 0.9727, 0.9547, 0.7186], ["N", 0.6276, 0.9549, 0.9188], ["O", 0.3491, 0.4513, 0.9296], ["O", 0.4088, 0.4092, 0.6179], ["O", 0.1813, 0.2226, 0.6365], ["P", 0.6576, 0.8805, 0.78], ["O", 0.3639, 0.1079, 0.6214], ["Si", 0.3433, 0.2054, 0.724], ["P", 0.842, 0.4801, 0.8622], ["P", 0.9031, 0.1596, 0.6948], ["O", 0.1924, 0.2286, 0.9119], ["O", 0.445, 0.54, 0.7623], ["P", 0.4619, 0.5973, 0.9449], ["O", 0.2157, 0.1433, 0.7013], ["O", 0.6769, 0.8991, 0.9671], ["O", 0.2304, 0.3138, 0.8194], ["O", 0.4729, 0.5425, 0.8178], ["O", 0.1454, 0.6553, 0.7434], ["O", 0.1684, 0.7166, 0.8534], ["O", 0.1981, 0.8581, 0.9624], ["P", 0.3319, 0.9635, 0.6303], ["P", 0.3934, 0.8708, 0.7988], ["N", 0.3993, 0.9995, 0.7868], ["P", 0.8212, 0.4789, 0.6287], ["P", 0.8932, 0.8586, 0.9449], ["O", 0.9858, 0.0754, 0.8217], ["N", 0.7479, 0.9977, 0.8002], ["O", 0.7464, 0.0369, 0.6971], ["O", 0.9922, 0.9938, 0.9607]]}, "definitions": "The barrier for holes is the channel's valence edge less the insulator's, and that for electrons is the insulator's conduction edge less the channel's. By our own rule, the glass's valence edge passes over one filled level for every 20 anions, which in oxides usually puts it 0.2 to 0.7 eV under the highest, and with nitrogen can put it further. Its conduction edge passes over up to as many empty levels that are spread over fewer than ten atoms.", "run_times": ["r²SCAN and HSE06 on the channel's crystal (4 atoms): 11 s on 16 vCPUs (Intel Xeon).", "melt, quench and vibrations of the glass with PET-MAD, 6 runs (110 atoms): 2,059 to 2,691 s each on 4 vCPUs (AMD EPYC).", "r²SCAN relaxation of the glass in the DFT code, with no result: 6,489 s on 16 vCPUs (Intel Xeon).", "r²SCAN relaxation of the glass in the DFT code, 5 runs (110 atoms): 301 to 938 s each on 16 vCPUs (Intel Xeon).", "levels of the glass in the DFT code, once with HSE06 and twice with dielectric-dependent PBE0, 5 runs (110 atoms): 314 to 472 s each on 16 vCPUs (Intel Xeon).", "melt and quench of the insulator on the channel with PET-MAD, 10 runs (296 atoms): 1,608 to 2,346 s each on 16 vCPUs (AMD EPYC).", "r²SCAN relaxation of the stack in the DFT code, 10 runs (386 atoms): 638 to 2,522 s each on 16 vCPUs (Intel Xeon)."]}